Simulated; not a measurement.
{"formula": "LiUN2", "space_group": "I4_1/amd", "property": "surface energy and band edges", "of": {"face": "(0 0 1)", "termination": "N, with LiU at 0.47 Å beneath it as cut"}, "method": {"name": "r²SCAN on a slab", "program": "dft", "known_error": "Magnets with a gap are untested, and on ten faces of other crystals ionisation energies were on average 0.8 eV too low in r²SCAN and 0.4 eV off in HSE06, and up to 1.7 and 1.1 too low."}, "notes": ["The slab was started in the crystal's magnetic order, and no other was tried at the face.", "Its f electrons can settle in other orbitals than the crystal's, which isn't checked directly. In our tests that moved a metal's surface energy by about 0.1 J/m², and made an oxide's far too high.", "The moments are sizes, for each element's outermost atoms, however deep those lie. Each is within a sphere whose radius is about 0.4 of its atom's shortest bond, so a change in that bond at the face changes the value by that alone.", "The cut breaks 10.4 U–N (2.30 Å) bonds per nm², besides 10.4 U–U (3.54 Å) contacts, for the two new faces together.", "The slab's atoms weren't shaken in DFT, so any distortion that orders the orbitals at the face may have been missed. In our tests with a U on six faces whose ions have a choice of orbitals, shaking lowered two surface energies, by 12 and 23%.", "The slab is bare and stoichiometric. A learned potential (PET-OMat) chose its cut and starting positions, from which r²SCAN relaxed it, with its middle held. A reconstruction may have been missed.", "The remaining notes are on the crystal's structure and ground state.", "A partly filled 5f shell has several states in r²SCAN, and a calculation can end in one that is up to 0.1 eV per atom above the lowest, with another gap and another ranking of the magnetic orders. In our tests against measurement, r²SCAN bound U₂N₃ too strongly, by 0.12 to 0.15 eV per atom, though it had UN's formation energy right.", "The ground state's moments on uranium are the spins alone, without the orbital moments that spin–orbit coupling brings. The real moments on uranium, and their order, may be quite different, or they may vanish.", "r²SCAN puts the filled 5f levels of uranium too high and the empty ones too low, so the real gap may be much wider than r²SCAN's.", "With spin–orbit coupling a gap in r²SCAN is usually too narrow, so it needn't be nearer the real one than the gap without.", "r²SCAN can choose the wrong magnetic order, or give one to a crystal that really has none."], "structure": {"origin_choice": 2, "cell": {"a": 4.39, "c": 11.083}, "sites": [["Li", "4a", 0, 0.75, 0.125], ["U", "4b", 0, 0.25, 0.375], ["N", "8e", 0, 0.25, 0.167]], "relaxed_in": "r²SCAN", "starting_structure": "a measured one from the Crystallography Open Database", "slab": {"atoms": 32, "thickness_A": 22.2, "surface_cell": {"a": 4.39, "b": 4.39, "gamma": 90.0}}}, "values": {"surface_energy_J_per_m2": 0.86, "ionisation_energy_eV": 2.06, "electron_affinity_eV": 1.49, "gap_at_face_eV": 0.56, "tensile_surface_stress_averaged_over_directions_N_per_m": 2.2, "outer_atoms_move_out_from_slab_middle_A": {"N": -0.53}, "moment_within_spheres_of_topmost_atoms_μB": {"U": 0.91}, "their_moment_within_spheres_in_the_crystal_μB": {"U": 0.95}}, "ground_state": {"method": "r²SCAN", "program": "dft", "energy_above_hull_meV_per_atom": 0, "magnetic_order": "antiferromagnetic"}, "notes_on_the_results": {"notes": ["Relaxing forms new Li–N bonds of 2.29 Å.", "A calculation of the band edges in HSE06 failed, since the slab's spins changed in one of its runs.", "The values leave out spin–orbit coupling, which takes the crystal's gap from 0.56 to 0.28 eV, and can move both band edges."]}, "run_times": {"this_property": ["The learned potential PET-OMat, first guess at the structure, which DFT may not use (8 atoms): 7 s on 4 vCPUs (Intel Xeon).", "The learned potential PET-OMat, screening and relaxations of candidate slabs, 3 runs (at most 96 atoms): from 37 s (1 face) to 3.1 min (12 faces) on 16 vCPUs (AMD EPYC), summing to 4.5 min.", "r²SCAN relaxation in a fixed cell, 8 runs (spin-polarised, cell with vacuum): from 32 s (24 atoms, 36 k-points, 6 steps) to 2.5 min (48 atoms, 18 k-points, 7 steps) on 16 vCPUs (AMD EPYC), summing to 11 min.", "r²SCAN single point, 11 runs (spin-polarised, cell with vacuum): from 18 s (24 atoms, 16 k-points) to 2.4 min (48 atoms, 28 k-points) on 16 vCPUs (AMD EPYC), summing to 11 min.", "r²SCAN single point, 4 runs (spin-polarised): from 16 s (8 atoms, 7×7×7 k-mesh) to 43 s (8 atoms, 441 k-points) on 4 vCPUs (AMD EPYC), summing to 2.3 min.", "r²SCAN single point with band energies, 4 runs (spin-polarised, cell with vacuum): from 49 s (32 atoms, 49 k-points, bands at 39 k-points) to 3.6 min (48 atoms, 28 k-points, bands at 32 k-points) on 16 vCPUs (AMD EPYC), summing to 9.9 min.", "r²SCAN single point with band energies, 2 runs (8 atoms, bands at 1 k-point, spin-polarised): 10 s (75 k-points) and 15 s (243 k-points) on 4 vCPUs (AMD EPYC).", "HSE06 single point with band energies, 2 runs (8 atoms, 75 k-points, bands at 4 k-points, spin-polarised): 69 to 79 s each on 16 vCPUs (AMD EPYC).", "PBEsol+U single point, 2 runs (8 atoms, 32 k-points, spin-polarised): 7 to 8 s each on 4 vCPUs (AMD EPYC).", "PBEsol+U search for the lowest filling of the orbitals (8 atoms, 32 k-points, spin-polarised, light settings): 16 s on 4 vCPUs (AMD EPYC).", "HSE06 single point, 3 runs (spin-polarised, cell with vacuum): from 20 min (24 atoms, 16 k-points) to 78 min (32 atoms, 8 k-points) on 16 vCPUs (AMD EPYC), summing to 2.4 h.", "HSE06 single point, with its SCF unconverged, 2 runs (32 atoms, 8 k-points, spin-polarised, cell with vacuum): 3.6 to 5.3 min each on 16 vCPUs (AMD EPYC).", "Together these used 52 vCPU-hours.", "These runs were for 4 cuts of its faces together."]}}